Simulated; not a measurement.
{"formula": "GdSiI", "space_group": "P-3m1", "property": "Mössbauer parameters", "of": {"nucleus": "155Gd"}, "method": {"name": "r²SCAN+rVV10", "program": "dft", "known_error": "In our tests its isomer shifts missed 17 measured ones by 0.02 mm/s on average, of a range of 0.7."}, "notes": ["The parameters are for atoms at rest. Velocities are for the γ ray of 86.5 keV. The coupling is eQVzz, for the ground level's tabulated quadrupole moment Q of +1270 mb (Stone, IAEA, INDC(NDS)-0833, 2021).", "The isomer shift is against a source in SmPd₃, from the density at the nucleus by a straight line that is fitted to the measured shifts of 17 sites. Thirteen of those sites are in closely related silicides, and none is in an oxide. In our tests on three metals, Vzz was 0.4 to 1.6 times the measured one.", "Spin–orbit coupling is left out, which can move the gradients at and beside Gd and I. In our tests it moved some heavy elements' by next to nothing, and Bi's in Bi₂Se₃ by over half.", "The gradients are those of the magnetic state, whose order, uneven filling of the orbitals or slight distortion can give a site a gradient or an asymmetry that the structure's symmetry forbids.", "The remaining notes are on the crystal's structure and ground state.", "Without a U, r²SCAN+rVV10 can turn an insulating oxide or halide with moments into a metal."], "caution": "The crystal's structure or ground state is in some doubt; see the notes after the results.", "structure": {"cell": {"a": 4.108, "c": 11.402}, "sites": [["Gd", "2c", 0, 0, 0.1675], ["Si", "2d", "1/3", "2/3", 0.0077], ["I", "2d", "1/3", "2/3", 0.6513]], "relaxed_in": "r²SCAN+rVV10", "starting_structure": "a calculated one, made by putting other elements into a structure from the Materials Project or the Crystallography Open Database and relaxing it with the learned potential PET-OMat"}, "values": {"sites": {"Gd": {"isomer_shift_mm_per_s": 0.64, "quadrupole_coupling_mm_per_s": -1.78, "Vzz_1e21_V_per_m2": -4.04, "asymmetry": 0, "Vzz_axis": "along c"}}}, "ground_state": {"method": "r²SCAN+rVV10", "program": "dft", "energy_above_hull_meV_per_atom": 0, "magnetic_order": "antiferromagnetic"}, "notes_on_the_results": {"notes": ["No hyperfine field is given, since in our tests at Eu and Gd its contact part was 3 to 8 times the whole measured field.", "The remaining notes are on the crystal's structure and ground state.", "r²SCAN+rVV10 can choose the wrong magnetic order in a metal."]}, "run_times": {"this_property": ["r²SCAN+rVV10 single point with electric field gradients, 2 runs (6 atoms, spin-polarised): 51 s (1,458 k-points) and 1.8 min (3,087 k-points) on 16 vCPUs (AMD EPYC)."]}}